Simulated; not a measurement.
{"formula": "Na3MoF7", "space_group": "Cm", "property": "band gap", "method": {"name": "HSE06, without phonons or spin–orbit coupling", "program": "dft", "known_error": "In our one test on a magnet of a 4d or 5d metal HSE06's gap was about 2 eV wider than the measured one, and in 44 magnetic insulators of 3d metals it missed by 0.7 eV on average."}, "notes": ["The least direct gap is taken within one spin.", "HSE06's band edges were sought on its k-mesh, at points where the ground state's bands lie at or near their edges, and where its own levels pointed to a narrower gap. So a place that symmetry doesn't fix is usually taken from those bands, and is only rough.", "Excitations within a partly filled d shell can absorb light far below this gap.", "An atomic sphere holds only a third to three quarters of a 4d or 5d ion's spin.", "Coordinates of k are in the reciprocal axes of the conventional cell.", "The remaining notes are on the crystal's structure and ground state.", "The gap in r²SCAN+U may be too narrow, but a U on Mo or W can also open a gap in a crystal that is really a metal.", "r²SCAN+U can choose the wrong magnetic order, or give one to a crystal that really has none."], "caution": "The crystal's structure or ground state is in some doubt; see the notes after the results.", "values": {"band_gap_eV": 3.85, "gap_type": "indirect, but nearly direct", "valence_top_at": "near k = (0, 0.71, 0.5)", "conduction_bottom_at": "zone-boundary point k = (1, 0, −0.5)", "least_direct_gap_eV": 3.86, "least_direct_gap_at": "near k = (1, 0.1, −0.5)", "sizes_of_the_largest_moments_within_atomic_spheres_μB": {"Mo": 1.15}}, "structure": {"cell": {"a": 7.458, "b": 7.805, "c": 6.036, "beta": 123.75}, "sites": [["Na", "2a", 0, 0, 0], ["Na", "4b", 0.0286, 0.2718, 0.5701], ["Mo", "2a", 0.4777, 0, 0.0345], ["F", "2a", 0.1522, 0, 0.7593], ["F", "2a", 0.3571, 0, 0.2683], ["F", "2a", 0.6567, 0, 0.877], ["F", "4b", 0.1805, 0.3347, 0.3142], ["F", "4b", 0.3985, 0.2299, 0.8438]], "relaxed_in": "r²SCAN+U (U = 2.7 eV on Mo)", "starting_structure": "a calculated one from the Alexandria database"}, "ground_state": {"method": "r²SCAN+U", "program": "dft", "energy_above_hull_meV_per_atom": 1, "band_gap_eV": 3.51, "magnetic_order": "ferromagnetic", "kind_of_order_is_decided_in_this_method": false}, "notes_on_the_results": {"notes": ["At their nearest, the two edges' k-points lie 0.23 Å⁻¹ apart.", "Both edges belong to the majority spin.", "The remaining notes are on the crystal's structure and ground state.", "The magnetic order is undecided, since the lowest states are too close to rank with confidence.", "The gap depends on the order: in r²SCAN+U and on the same k-points, another state, with opposed spins and no net moment, has a gap that is 0.07 eV wider."]}, "run_times": {"this_property": ["HSE06 single point with band energies, 2 runs (11 atoms, 36 k-points, bands at 7 k-points, spin-polarised): 25 to 87 s each on 16 vCPUs (Intel Xeon).", "PBEsol+U single point, 2 runs (11 atoms, 16 k-points, spin-polarised): 6 to 7 s each on 4 vCPUs (Intel Xeon).", "PBEsol+U search for the lowest filling of the orbitals (11 atoms, 16 k-points, spin-polarised, light settings): 12 s on 4 vCPUs (Intel Xeon).", "Together these used 32 vCPU-minutes."]}}